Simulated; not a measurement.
{"formula": "Ga3BN4", "space_group": "Cm", "property": "shifts of the vibrations at Γ with pressure", "method": {"name": "harmonic modes at Γ, from force constants by perturbation theory in r²SCAN, in cells with 2% less and more volume, with the shape and atoms relaxed", "program": "The DFT code, with our own scripts for the modes and their slopes", "known_error": "In our tests on 14 insulators without moments, half of 62 measured slopes, all under 10 cm⁻¹ per GPa, were met within 0.4, and nine in ten within 1.1."}, "notes": ["A Grüneisen parameter is −d ln ν/d ln V, and a slope is that times the frequency over the bulk modulus, both at zero pressure and 0 K.", "A line whose frequency is imaginary or zero is given no shift.", "In our tests, two codes' Grüneisen parameters differed by up to 0.15 for lines above 170 cm⁻¹, and mostly by up to 0.4 for those from 90 to 150, and none under 90 was compared. For a line near 90 cm⁻¹ that pressure softens fast, they were −5.9 and −4.4.", "Polar modes are taken at their transverse frequencies.", "The cell's angles change too, so the axes' changes needn't add up to the volume's.", "A negative frequency is an imaginary one.", "Wavevectors q are in the reciprocal axes of the conventional cell.", "The remaining notes are on the crystal's structure and ground state.", "The gap in r²SCAN is typically 20 to 30% too narrow, by our tests."], "caution": "Some of these results are doubtful; see the notes after them.", "structure": {"cell": {"a": 11.122, "b": 3.045, "c": 5.264, "beta": 117}, "sites": [["Ga", "2a", 0, 0, 0], ["Ga", "2a", 0.2404, 0, 0.5795], ["Ga", "2a", 0.4822, 0, 0.4809], ["B", "2a", 0.7351, 0, 0.0501], ["N", "2a", 0.0517, 0, 0.3894], ["N", "2a", 0.2871, 0, 0.256], ["N", "2a", 0.5748, 0, 0.8993], ["N", "2a", 0.8011, 0, 0.8373]], "relaxed_in": "r²SCAN", "starting_structure": "an ordered model of a disordered alloy, made by putting other elements into a structure from the Materials Project or the Crystallography Open Database and relaxing it with the learned potential PET-OMat"}, "values": {"highest_mode_slope_cm-1_per_GPa": null, "highest_mode_gruneisen_parameter": null, "least_gruneisen_parameter_of_modes_from_50_cm-1": null, "modes": [{"frequency_cm-1": -175, "symmetry": "A″", "allowed_in": "Raman and infrared", "gruneisen_parameter": null, "slope_cm-1_per_GPa": null, "kinetic_energy_and_motion": "N 52%, B 41%; stretches B–N"}, {"frequency_cm-1": 151, "symmetry": "A″", "allowed_in": "Raman and infrared", "gruneisen_parameter": null, "slope_cm-1_per_GPa": null, "kinetic_energy_and_motion": "Ga 88%"}, {"frequency_cm-1": 158, "symmetry": "A′", "allowed_in": "Raman and infrared", "gruneisen_parameter": null, "slope_cm-1_per_GPa": null, "kinetic_energy_and_motion": "Ga 91%"}, {"frequency_cm-1": 194, "symmetry": "A″", "allowed_in": "Raman and infrared", "gruneisen_parameter": null, "slope_cm-1_per_GPa": null, "kinetic_energy_and_motion": "Ga 84%"}, {"frequency_cm-1": 205, "symmetry": "A′", "allowed_in": "Raman and infrared", "gruneisen_parameter": null, "slope_cm-1_per_GPa": null, "kinetic_energy_and_motion": "Ga 84%"}, {"frequency_cm-1": 233, "symmetry": "A′", "allowed_in": "Raman and infrared", "gruneisen_parameter": null, "slope_cm-1_per_GPa": null, "kinetic_energy_and_motion": "Ga 84%"}, {"frequency_cm-1": 363, "symmetry": "A″", "allowed_in": "Raman and infrared", "gruneisen_parameter": null, "slope_cm-1_per_GPa": null, "kinetic_energy_and_motion": "N 41%, B 41%, Ga 18%"}, {"frequency_cm-1": 372, "symmetry": "A′", "allowed_in": "Raman and infrared", "gruneisen_parameter": null, "slope_cm-1_per_GPa": null, "kinetic_energy_and_motion": "Ga 98%"}, {"frequency_cm-1": 468, "symmetry": "A′", "allowed_in": "Raman and infrared", "gruneisen_parameter": null, "slope_cm-1_per_GPa": null, "kinetic_energy_and_motion": "N 62%, Ga 29%"}, {"frequency_cm-1": 483, "symmetry": "A′", "allowed_in": "Raman and infrared", "gruneisen_parameter": null, "slope_cm-1_per_GPa": null, "kinetic_energy_and_motion": "N 59%, Ga 29%"}, {"frequency_cm-1": 592, "symmetry": "A′", "allowed_in": "Raman and infrared", "gruneisen_parameter": null, "slope_cm-1_per_GPa": null, "kinetic_energy_and_motion": "N 88%"}, {"frequency_cm-1": 602, "symmetry": "A″", "allowed_in": "Raman and infrared", "gruneisen_parameter": null, "slope_cm-1_per_GPa": null, "kinetic_energy_and_motion": "N 91%"}, {"frequency_cm-1": 638, "symmetry": "A′", "allowed_in": "Raman and infrared", "gruneisen_parameter": null, "slope_cm-1_per_GPa": null, "kinetic_energy_and_motion": "N 91%"}, {"frequency_cm-1": 652, "symmetry": "A″", "allowed_in": "Raman and infrared", "gruneisen_parameter": null, "slope_cm-1_per_GPa": null, "kinetic_energy_and_motion": "N 82%"}, {"frequency_cm-1": 658, "symmetry": "A′", "allowed_in": "Raman and infrared", "gruneisen_parameter": null, "slope_cm-1_per_GPa": null, "kinetic_energy_and_motion": "N 92%"}, {"frequency_cm-1": 698, "symmetry": "A″", "allowed_in": "Raman and infrared", "gruneisen_parameter": null, "slope_cm-1_per_GPa": null, "kinetic_energy_and_motion": "N 88%"}, {"frequency_cm-1": 726, "symmetry": "A′", "allowed_in": "Raman and infrared", "gruneisen_parameter": null, "slope_cm-1_per_GPa": null, "kinetic_energy_and_motion": "N 79%, B 18%"}, {"frequency_cm-1": 767, "symmetry": "A′", "allowed_in": "Raman and infrared", "gruneisen_parameter": null, "slope_cm-1_per_GPa": null, "kinetic_energy_and_motion": "N 80%, B 16%"}, {"frequency_cm-1": 775, "symmetry": "A′", "allowed_in": "Raman and infrared", "gruneisen_parameter": null, "slope_cm-1_per_GPa": null, "kinetic_energy_and_motion": "N 88%"}, {"frequency_cm-1": 808, "symmetry": "A′", "allowed_in": "Raman and infrared", "gruneisen_parameter": null, "slope_cm-1_per_GPa": null, "kinetic_energy_and_motion": "B 50%, N 49%; stretches B–N"}, {"frequency_cm-1": 825, "symmetry": "A′", "allowed_in": "Raman and infrared", "gruneisen_parameter": null, "slope_cm-1_per_GPa": null, "kinetic_energy_and_motion": "B 62%, N 38%; stretches B–N"}], "bulk_modulus_GPa": 217, "percent_change_of_axes_for_1_percent_of_volume": {"a": 0.28, "b": 0.41, "c": 0.31}}, "ground_state": {"method": "r²SCAN", "program": "dft", "energy_above_hull_meV_per_atom": 271, "magnetic_order": "none"}, "notes_on_the_results": {"notes": ["An imaginary frequency means that in r²SCAN the crystal would distort along that vibration. Moving the atoms along the vibration at 175i cm⁻¹ would lower the space group to P1.", "No shift counts as a value, since the structure is unstable as calculated.", "Its harmonic spectrum, by frozen waves, has a mode of 214i cm⁻¹ at q = (0, 0, 1/2), so the crystal may distort at 0 K, and all of this is for the undistorted structure.", "The remaining notes are on the crystal's structure and ground state.", "Another structure of this formula, one from the Materials Project in space group P-43m, lies 45 meV per atom below the crystal."]}, "run_times": {"this_property": ["r²SCAN relaxation in a fixed cell, 7 runs (8 atoms, 480 k-points): from 6 s (1 step) to 13 s (5 steps) on 16 vCPUs (AMD EPYC), summing to 69 s.", "r²SCAN DFPT Γ-point phonons with their ground state, 3 runs (8 atoms, 200 k-points): 10 to 16 s each on 16 vCPUs (AMD EPYC), summing to 41 s.", "Together these used 29 vCPU-minutes."]}}